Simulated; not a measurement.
{"formula": "MnTiF6", "space_group": "Fm-3m", "property": "surface energy and band edges", "of": {"face": "(1 1 1)", "termination": "half a plane of Mn, with 3 F at 1.21 Å beneath it as cut"}, "method": {"name": "r²SCAN+U (U = 1.7 eV on Mn and 1.4 eV on Ti) on a slab", "program": "dft"}, "notes": ["The cut leaves half of one plane on each side, and a face that ends in a whole plane can have very different values.", "The cut breaks 11.0 Mn–F (2.10 Å) bonds per nm², for the two new faces together.", "With a U, the d or f electrons at a face may have several states, and no other was sought.", "The slab is bare and stoichiometric. A learned potential (PET-OMat) chose its cut and starting positions, from which r²SCAN+U relaxed it, with its middle held.", "The remaining notes are on the crystal's structure and ground state.", "In our tests on five chlorides and bromides, the gap in r²SCAN with a U was up to 1.5 eV too narrow. We have tested no fluoride, whose gap may be several eV too narrow.", "r²SCAN+U can choose the wrong magnetic order, or give one to a crystal that really has none."], "caution": "Some of these results are doubtful; see the notes after them.", "values": {"surface_energy_J_per_m2": null, "ionisation_energy_eV": null, "electron_affinity_eV": null}, "structure": {"cell": {"a": 7.951}, "sites": [["Mn", "4a", 0, 0, 0], ["Ti", "4b", 0.5, 0.5, 0.5], ["F", "24e", 0.2643, 0, 0]], "relaxed_in": "r²SCAN+U (U = 1.7 eV on Mn and 1.4 eV on Ti)", "starting_structure": "a calculated one from the Alexandria database", "slab": {"atoms": 96, "thickness_A": 27.5, "surface_cell": {"a": 5.62, "b": 9.74, "gamma": 90.0}}}, "ground_state": {"method": "r²SCAN+U", "program": "dft", "energy_above_hull_meV_per_atom": 5, "magnetic_order": "antiferromagnetic"}, "notes_on_the_results": {"notes": ["More than 3.5 Å below the face, neighbouring atoms move 0.5 Å against each other as the slab relaxes, so it may no longer be a piece of this crystal. So its figures are unreliable, and none is given as a value.", "The remaining notes are on the crystal's structure and ground state.", "The crystal lies 5 meV per atom above another structure of this formula, one from our own calculations in space group R-3."], "on_the_method": {"known_error": "None applies, since it gives no value."}}, "run_times": {"this_property": ["The learned potential PET-OMat, first guess at the structure, which DFT may not use (16 atoms): 11 s on 4 vCPUs (AMD EPYC).", "The learned potential PET-OMat, screening and relaxations of candidate slabs, 4 runs: from 2.1 min (at most 96 atoms, 1 face) to 7.8 min (at most 200 atoms, 1 face) on 16 vCPUs (AMD EPYC), summing to 22 min.", "r²SCAN+U relaxation in a fixed cell, 6 runs (spin-polarised, cell with vacuum): from 28 s (48 atoms, 6 k-points, 5 steps) to 2.1 min (96 atoms, 6 k-points, 9 steps) on 16 vCPUs (AMD EPYC), summing to 7.4 min.", "r²SCAN+U single point, 9 runs (spin-polarised): from 23 s (48 atoms, 6 k-points, cell with vacuum) to 74 s (96 atoms, 9 k-points, cell with vacuum) on 16 vCPUs (AMD EPYC), summing to 7.1 min.", "r²SCAN+U single point, 2 runs (16 atoms, spin-polarised): 22 s (81 k-points) and 26 s (56 k-points) on 4 vCPUs (AMD EPYC).", "r²SCAN+U single point with band energies, 3 runs (spin-polarised, cell with vacuum): from 2.0 min (80 atoms, 8 k-points, bands at 18 k-points) to 2.7 min (96 atoms, 9 k-points, bands at 14 k-points) on 16 vCPUs (AMD EPYC), summing to 7.2 min.", "r²SCAN+U single point with band energies (16 atoms, 32 k-points, bands at 1 k-point, spin-polarised): 11 s on 4 vCPUs (AMD EPYC).", "HSE06 single point (16 atoms, 32 k-points, spin-polarised): 26 s on 16 vCPUs (AMD EPYC).", "HSE06 single point, 2 runs (spin-polarised, cell with vacuum): 2.6 min (64 atoms, 4 k-points) and 8.6 min (48 atoms, 6 k-points) on 16 vCPUs.", "Together these used 15 vCPU-hours.", "These runs were for 3 cuts of its faces together."]}}